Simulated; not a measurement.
{"formula": "Sc2IrGe2", "space_group": "C2/m", "property": "plasma frequency and Fermi velocity", "method": {"name": "r²SCAN", "program": "The DFT code and BoltzTraP2 26.3.1", "known_error": "In our tests on 28 metals, its plasma frequencies missed the measured ones by 13% in the median and were mostly too high, most of all in the magnets Fe and FeSn, at 1.7 and 2.6 times the measured."}, "notes": ["BoltzTraP2 interpolated the bands from 884 irreducible k-points. The sums over the Fermi surface are at 300 K, without spin–orbit coupling. The plasma frequency is Drude's, unscreened. All electrons are taken to have one mean free path λ, which isn't calculated. Correlations that make electrons heavier are left out."], "caution": "The crystal's structure or ground state is in some doubt; see the notes after the results.", "values": {"plasma_frequency_eV": 2.94, "rms_fermi_velocity_1e5_m_per_s": 3.85, "resistivity_times_mean_free_path_1e-16_ohm_m2": 24.1, "lowest_plasma_frequency_eV": 2.26, "highest_plasma_frequency_eV": 3.66, "resistivity_times_mean_free_path_along_best_axis_1e-16_ohm_m2": 17.9, "resistivity_times_mean_free_path_along_worst_axis_1e-16_ohm_m2": 34.8}, "structure": {"cell": {"a": 9.974, "b": 4.133, "c": 9.781, "beta": 115.97}, "sites": [["Sc", "4i", 0.0056, 0, 0.3279], ["Sc", "4i", 0.1855, 0, 0.1189], ["Ir", "4i", 0.275, 0, 0.6681], ["Ge", "4i", 0.357, 0, 0.4475], ["Ge", "4i", 0.4705, 0, 0.113]], "relaxed_in": "r²SCAN", "starting_structure": "a calculated one, made by putting other elements into a structure from the Materials Project or the Crystallography Open Database and relaxing it with the learned potential PET-OMat"}, "ground_state": {"method": "r²SCAN", "program": "dft", "energy_above_hull_meV_per_atom": 25, "magnetic_order": "none"}, "notes_on_the_results": {"notes": ["The plasma frequency is 3.66 eV along b, 2.71 at 10° from [10−1] and 2.26 at 11° from [101], with a root mean square of 2.94. On their own k-mesh, these sums have 0.40 states per eV and atom at the Fermi level.", "The resistivity times λ is 17.9 × 10⁻¹⁶ Ω m² along b, 25.0 at 9° from [10−1] and 34.8 at 10° from [101], with a harmonic mean of 24.1.", "The remaining notes are on the crystal's structure and ground state.", "Another structure of this formula, one from OQMD in space group P4/mbm, lies 16 meV per atom below the crystal."]}, "run_times": {"this_property": ["r²SCAN single point with band energies, 5 runs (10 atoms, 288 k-points): from 14 s (bands at 134 k-points) to 24 s (bands at 320 k-points) on 16 vCPUs (AMD EPYC), summing to 95 s.", "BoltzTraP2, band interpolation and Boltzmann transport, 3 runs (10 atoms, 6 bands): from 4 s (134 irreducible k-points) to 6 s (884 irreducible k-points) on 4 vCPUs (AMD EPYC), summing to 14 s.", "Together these used 26 vCPU-minutes."]}}